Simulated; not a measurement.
{"formula": "Au7P10I", "space_group": "P-62m", "property": "spin–orbit splittings at the band edges", "method": {"name": "r²SCAN with spin–orbit coupling", "program": "dft", "known_error": "In our tests on 11 semiconductors with no atom heavier than tellurium, r²SCAN's split-off energies were typically 5% under the measured ones (in Carrier and Wei, arXiv:cond-mat/0403409), while its gaps are usually too narrow, and its spin splittings have had only one test against measurement (Sakano et al., arXiv:1205.3005)."}, "notes": ["The bands, and so the gap, were made self-consistent with spin–orbit coupling, with no atom moved.", "The remaining notes are on the crystal's structure and ground state.", "A real form can lie above another if it is made at high pressure or temperature. DFT can also misrank two forms, as r²SCAN puts rutile above anatase, and hcp Co above bcc."], "caution": "The crystal's structure or ground state is in some doubt; see the notes after the results.", "values": {"r²SCAN_gap_without_the_coupling_eV": 0.71, "r²SCAN_gap_with_the_coupling_eV": 0.67, "valence_top_at": "L", "conduction_bottom_at": "M", "valence_spin_splitting_meV": 0, "valence_spin_splitting_coefficient_α_eV_Å": 0.12, "conduction_spin_splitting_meV": 0, "conduction_spin_splitting_coefficient_α_eV_Å": 0.23}, "structure": {"cell": {"a": 6.224, "c": 11.288}, "sites": [["Au", "2c", "1/3", "2/3", 0], ["Au", "2e", 0, 0, 0.2711], ["Au", "3g", 0.448, 0, 0.5], ["P", "4h", "1/3", "2/3", 0.2058], ["P", "6i", 0.3749, 0, 0.2967], ["I", "1a", 0, 0, 0]], "relaxed_in": "r²SCAN", "starting_structure": "a calculated one from the Materials Project"}, "ground_state": {"method": "r²SCAN", "program": "dft", "energy_above_hull_meV_per_atom": 15, "magnetic_order": "none"}, "notes_on_the_results": {"notes": ["Without the coupling, neither edge is a threefold level that lies clear of the other bands, so no split-off energy is given.", "Spins at the valence edge: the band's two branches lie within 1 meV of each other. Near L they part by 2αk, with a linear coefficient α of 0.12 eV Å along [2 1 0] and next to nothing across it. The spins keep mostly to one axis, along [0 0 1]. Their component along it makes up 97% of their squared length, with each direction of k weighted by its splitting squared. Rashba's pattern makes up 68% of the spins' squared length, with the same weights.", "Spins at the conduction edge: the band's two branches lie within 1 meV of each other. Near M they part by 2αk, with a linear coefficient α of 0.23 eV Å along [0 0 1], 0.18 along [2 1 0], and next to nothing at right angles to both. The spins circle round the point at right angles to k, in Rashba's pattern. Their component along any one axis makes up at most 62% of their squared length, with each direction of k weighted by its splitting squared. The points that are equivalent to it, or nearly, have other axes, and over them all the share is 38%. Rashba's pattern makes up 98% of the spins' squared length, with the same weights.", "The remaining notes are on the crystal's structure and ground state.", "The crystal lies 15 meV per atom above another structure of this formula, a measured one (COD 2105398) in space group P-31m.", "In our tests on compounds of Rh, Ir, Pd, Pt or Au with oxygen or a halogen, so narrow a gap in r²SCAN was typically 45 to 65% narrower than HSE06's, which may itself be too wide."]}, "run_times": {"this_property": ["r²SCAN+SOC single point with band energies (18 atoms, 75 k-points, with a search for the band edges over many further k-points): 92 s on 16 vCPUs (AMD EPYC)."]}}